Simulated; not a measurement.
{"formula": "Ag6Al", "space_group": "R-3", "property": "relaxed structure and formation energy", "method": {"name": "r²SCAN", "program": "dft", "known_error": "On alloys and other crystals with few anions or none in our tests, it missed measured formation enthalpies by 0.05 eV per atom and volumes by 1.5% on average. Its competing phases and elements may have used any of our builds. Put on one zero, their energies agreed within 0.13 meV per atom in nine of ten, but about one magnetic run in fifty ended in another state."}, "notes": ["A learned potential took the relaxation's first steps, and DFT finished it. No distortion of lower symmetry was looked for, except any that an order of spins or orbitals brings, so the crystal may be unstable against one.", "The hull is built from a list of measured and predicted phases of these elements, in the same method. Most of those were relaxed by a learned potential and then loosely by DFT, which in a few left the potential's cell as it was.", "In our tests the cohesive energies of 22 transition metals missed by 0.4 eV per atom on average, and a compound carries its elements' errors in proportion.", "The states at the Fermi level are averaged over about 0.1 eV.", "The formation energy is relative to fcc Ag and fcc Al."], "values": {"formation_energy_eV_per_atom": -0.021, "energy_above_hull_meV_per_atom": 24, "cohesive_energy_eV_per_atom": 2.99, "band_gap_eV": 0.0, "states_at_fermi_level_per_eV_per_atom": 0.27, "unenhanced_sommerfeld_coefficient_mJ_per_K2_per_mol_of_atoms": 0.64, "density_g_per_cm3": 9.44, "volume_Å3_per_atom": 16.94, "magnetic_order": "none", "dimensions_of_bonding": 3, "is_polar": false, "nearest_neighbours_Å": {"Ag–Ag": 2.82, "Ag–Al": 2.86}, "neighbours": {"Ag": "10 Ag at 2.82 to 2.93 Å and 2 Al at 2.86 and 2.88 Å [cuboctahedron]", "Al": "12 Ag (6 at 2.86 and 6 at 2.88 Å) [cuboctahedron]"}, "lowest_mixture_of_other_formulas": [{"formula": "Ag4Al", "space_group": "P2_13", "share_of_atoms": 0.714, "formation_energy_eV_per_atom": -0.062, "structure_is_by_analogy": true}, {"formula": "Ag", "share_of_atoms": 0.286}], "energy_above_that_mixture_meV_per_atom": 24}, "structure": {"cell": {"a": 7.629, "c": 7.059}, "sites": [["Ag", "18f", 0.0508, 0.2384, 0.6705], ["Al", "3a", 0, 0, 0]], "relaxed_in": "r²SCAN", "before_relaxation": {"source": "a calculated one from the Alexandria database", "space_group": "R-3", "cell": {"a": 7.707, "c": 7.157}, "sites": [["Ag", "18f", 0.0519, 0.2387, 0.6697], ["Al", "3a", 0, 0, 0]]}}, "notes_on_the_results": {"notes": ["Another structure of this formula, one from Alexandria in space group C2/m, lies 3 meV per atom above the crystal, which counts as a tie, and has nearly the same volume.", "No lower state came from starting with parallel spins."]}, "run_times": {"relaxation_and_ground_state": ["The learned potential PET-MAD, first guess at the structure, which DFT may not use (7 atoms): 12 s on 4 vCPUs (AMD EPYC).", "r²SCAN single point, 5 runs (7 atoms): from 8 s (7×7×7 k-mesh, light settings) to 21 s (896 k-points) on 4 vCPUs (AMD EPYC), summing to 63 s.", "r²SCAN relaxation (7 atoms, 325 k-points, 5 steps): 7 s on 16 vCPUs (AMD EPYC).", "r²SCAN single point with band energies (7 atoms, 350 k-points, bands at 342 k-points): 12 s on 16 vCPUs (AMD EPYC).", "Together these used 10 vCPU-minutes."]}}